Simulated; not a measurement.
{"subject": "A step of wet etching: the Si–O bond of SiH–O at a corner of the cage Si₄O₆, whose other corners bear H, attacked in water by F⁻, with 3 further water molecules", "context": "The cluster is a free molecule that stands for one site of hydrogen silsesquioxane, with no lattice to hold it. The etchant is met in ammonium fluoride and buffered HF. Clusters and etchants are crossed systematically, so this needn't be a workable etch, and one step's rate isn't a film's etch rate.", "cluster_smiles": "O1[SiH]2O[SiH]3O[SiH]1O[SiH:1](O2)[O:2]3", "etchant_smiles": "[F-:3]", "numbered_atoms": "1 is the centre, 2 leaves it, and 3 or an atom like it attacks. Protons on N, O, S and halogens are free to move, so the names are of the starting forms.", "total_charge": -1, "method": {"search": "A learned potential (OrbMol-v2), with a correction for the solvent that we fitted to DFT, searched at random for the complexes, intermediates and saddles, with protons passing directly or by way of the other molecules. It kept only paths on which the named etchant breaks the named bond, though a water may bind the centre too, and which leave the cluster's other bonds whole. So an attack by another of the molecules, on another bond or on a capping group may be faster. Most of that search ran on a quicker network that we taught to copy the potential, which then refined the lowest. All structures are closed shells, so no path by way of radicals, or of the solid's own electrons and holes, was searched.", "structures_and_vibrations": "B3LYP-D4 in PySCF, in a C-PCM continuum of water with SMD's radii (but at least 2 Å for metals), then converged the lowest candidates, followed each saddle downhill to both its ends by relaxations in short steps, and gave the vibrations, by differences of its forces. Its basis is def2-SVP on H to F, and def2-TZVP on heavier atoms without the main groups' f functions, with diffuse functions on N, chalcogens and halogens. Every structure, vibration and energy here is from DFT or beyond. ", "energies": "Final energies are single points by PySCF, in the def2-TZVPD basis with density fitting, in SMD's continuum of water at 25 °C, with SMD18's radii for Br and I and at least 2 Å for each metal. Elements past Kr have def2's scalar-relativistic core potentials, and there is no other relativity, no spin–orbit coupling and no counterpoise correction. The second continuum is C-PCM, with 1.2 times the van der Waals radii (1.32 Å for H, and at least 2.4 Å for metals) and no surface tensions. The values in a vacuum are on the same structures. There most ions with two or more negative charges don't bind their last electrons, which only the basis holds in. CCSD(T) is a composite estimate of its basis limit in a vacuum, with ωB97M-V's solvation energy added: Hartree–Fock in quadruple zeta, MP2's correlation extrapolated from triple and quadruple zeta (both by PySCF), and Psi4's DLPNO-CCSD(T) less its local MP2 in triple zeta, with its normal cut-offs, but for a tight one on pairs and looser ones on triples. The bases are jun-cc-pV(n+d)Z for H, B to F and Al to Cl, cc-pwCVnZ for the d block, and aug-cc-pwCVnZ less its highest diffuse shell for the heavier p block, with core potentials from Cu on. The d block's outer cores and the heavier p block's d shells are correlated, and other cores are frozen. On 14 small reactions of ours, the local approximation was 0.014 eV (0.6% of their mean size) from canonical CCSD(T) on average, and at most 0.04 eV (3%), and bound every complex a little too weakly.", "charges_and_bond_orders": "Charges, Wiberg's bond orders (both in intrinsic atomic orbitals) and frontier levels are ωB97M-V's in SMD. Atoms are numbered by their lines in that point's own structure, and angles are in degrees.", "free_energies": "A free energy adds to each method's energy the zero-point and thermal terms of a rigid rotor and harmonic oscillator, with Grimme's free-rotor entropy for soft modes, at 1 mol/L. Each state is the lowest arrangement that was found for it, with no symmetry number or entropy of conformers, so values are for one bond. Changes of conformer and of hydrogen bonds, the moves of protons away from an intermediate's centre or within the reactants' and products' complexes, and a metal's uptake of water are all taken to be fast.", "barriers_and_rates": "The barrier is the largest rise in free energy along the path, from the separate reactants, their complex, or any intermediate that is reached before that rise's top. B3LYP-D4, with estimated thermal terms, judges which minima off the path are so reached. But where such a minimum seemed deep enough to raise the barrier, and its way in lay within about 30 kJ/mol of that top, ωB97M-V at 25 °C settles it for all methods. Every method's barrier is along the path that is lowest by ωB97M-V, which needn't be its own lowest. Rates are Eyring's, with no tunnelling or recrossing. The continuum is that of pure water at 25 °C at every temperature, which is a rough stand-in for a hot or concentrated bath, and its own entropy is counted in the energy. Bringing molecules together costs a gas's entropy here, so a barrier from the separate reactants probably grows too fast with temperature, by roughly 15 kJ/mol in 100 K, and these rates give no reliable activation energy."}, "known_errors": "These calculations missed their check against measurements, in every method. On 31 measured rates of molecules in water, ωB97M-V's barriers are 13 kJ/mol (17%) off on average, which is over a hundredfold in rate. It orders 49 of 53 clearly different pairs of molecules' rates rightly, but its differences are about as far off as the measured ones are large. Against 19 etch rates of Si, Ge and their compounds, each taken as one site's barrier, it's 27 kJ/mol (30%) off, and orders only 16 of 21 clear pairs rightly, so it doesn't predict selectivities. Its 22 activation energies are 30 kJ/mol (51%) too low on average. No molecule tested an oxidation, fluoride's attack on Si, or any bond of Si or Ge but Si–O, and nothing tested HfO₂, ZrO₂, a low-k film or any III–V compound but AlN. For Si–O bonds, ωB97M-V's barriers are 13 kJ/mol (19%) too high on average for four methylsiloxanes with H₃O⁺ and OH⁻, but 30 (30%) too low against six etch rates of silica. In our own tests, three new searches in place of the one, with an earlier and less thorough way of following them up, moved 102 barriers by 4 kJ/mol (6%) on average, 13 of them by over 10, and by at most 26. Converging and vibrating the structures again in a triple-zeta basis on every atom moved 21 smaller cases' barriers by 1.2 kJ/mol (1.4%) on average, and by at most 4. The forces leave out the grid's response. Adding it, on a finer grid, moved 34 structures' free energies by 0.3 kJ/mol on average (0.4% of a typical barrier), and by at most 3.", "separate_reactants": {"about": "The zero of every level is the cluster alone at 1 mol/L, and the etchant together with its waters at 1 mol/L, each in the continuum.", "cluster": {"centre": "Si8", "centre's_charge": 1.65, "centre's_neighbours": [{"atoms": "Si8–O10", "group": "O(Si), which leaves", "length_ang": 1.66, "bond_order": 0.71, "charge": -1.01, "hydrogen_bonds_accepted": 0}, {"atoms": "Si8–O7", "group": "O(Si)", "length_ang": 1.66, "bond_order": 0.71, "charge": -1.01, "hydrogen_bonds_accepted": 0, "angle_from_the_leaving_atom": 105}, {"atoms": "Si8–O9", "group": "O(Si)", "length_ang": 1.66, "bond_order": 0.71, "charge": -1.01, "hydrogen_bonds_accepted": 0, "angle_from_the_leaving_atom": 105}, {"atoms": "Si8–H14", "group": "H", "length_ang": 1.455, "bond_order": 0.89, "charge": -0.14, "angle_from_the_leaving_atom": 114}], "highest_filled_eV": -12.012, "lowest_empty_eV": 0.923}, "etchant_with_its_waters": {"molecules": "F⁻ + 3 H₂O", "highest_filled_eV": -11.043, "imaginary_modes_counted_as_real_per_cm": ["44i"]}}, "mechanism": "associative: the centre takes a new group, and the bond breaks afterwards", "lowest_path_found": [{"point": "held point 1", "what": "No lower saddle was found for this part, in which Si8–F11 forms. In its place this is the structure relaxed with Si8–F11 held apart, from which DFT falls to the bonded side when it's let go.", "force_left_on_that_bond_eV_per_ang": 0.02, "free_energy_at_25_C_kJ_per_mol": {"ωB97M-V": 38.7, "PBE0-D3(BJ)": 39.8, "r²SCAN-D4": 36.1, "LC-ωPBE-D3(BJ)": 40.6, "ωB97M-V in C-PCM": 42.5}, "energy_without_thermal_terms_by_ωB97M-V_kJ_per_mol": -24.3, "centre": "Si8", "centre's_charge": 1.63, "centre's_neighbours": [{"atoms": "Si8–O10", "group": "O(Si), which leaves", "length_ang": 1.657, "bond_order": 0.71, "charge": -1.01, "hydrogen_bonds_accepted": 0}, {"atoms": "Si8–O7", "group": "O(Si)", "length_ang": 1.662, "bond_order": 0.7, "charge": -1.0, "hydrogen_bonds_accepted": 1, "angle_from_the_leaving_atom": 106}, {"atoms": "Si8–O9", "group": "O(Si)", "length_ang": 1.666, "bond_order": 0.71, "charge": -1.01, "hydrogen_bonds_accepted": 0, "angle_from_the_leaving_atom": 104}, {"atoms": "Si8–F11", "group": "F", "length_ang": 3.279, "bond_order": 0, "charge": -0.69, "hydrogen_bonds_accepted": 3, "angle_from_the_leaving_atom": 74}, {"atoms": "Si8–H18", "group": "H", "length_ang": 1.452, "bond_order": 0.89, "charge": -0.13, "angle_from_the_leaving_atom": 115}]}, {"point": "intermediate 1", "what": "an adduct", "molecules": "Si₄H₄O₆F⁻ + 3 H₂O", "free_energy_at_25_C_kJ_per_mol": {"ωB97M-V": -3.3, "PBE0-D3(BJ)": -0.3, "r²SCAN-D4": -5.8, "LC-ωPBE-D3(BJ)": 3.4, "ωB97M-V in C-PCM": -6.1}, "energy_without_thermal_terms_by_ωB97M-V_kJ_per_mol": -76.1, "centre": "Si8", "centre's_charge": 1.64, "centre's_neighbours": [{"atoms": "Si8–O10", "group": "O(Si), which leaves", "length_ang": 1.872, "bond_order": 0.46, "charge": -1.02, "hydrogen_bonds_accepted": 1}, {"atoms": "Si8–O7", "group": "O(Si)", "length_ang": 1.712, "bond_order": 0.62, "charge": -1.01, "hydrogen_bonds_accepted": 1, "angle_from_the_leaving_atom": 91}, {"atoms": "Si8–O9", "group": "O(Si)", "length_ang": 1.697, "bond_order": 0.65, "charge": -1.02, "hydrogen_bonds_accepted": 0, "angle_from_the_leaving_atom": 92}, {"atoms": "Si8–F11", "group": "F", "length_ang": 1.707, "bond_order": 0.5, "charge": -0.66, "hydrogen_bonds_accepted": 0, "angle_from_the_leaving_atom": 174}, {"atoms": "Si8–H18", "group": "H", "length_ang": 1.472, "bond_order": 0.85, "charge": -0.21, "angle_from_the_leaving_atom": 86}]}, {"point": "saddle 1", "what": "Between the two ends of its descents, Si8–O10 breaks.", "unstable_mode_per_cm": "148i", "that_mode_mostly_changes": ["Si8–O10"], "free_energy_at_25_C_kJ_per_mol": {"ωB97M-V": 2.4, "PBE0-D3(BJ)": 4.6, "r²SCAN-D4": -1.7, "LC-ωPBE-D3(BJ)": 8.9, "ωB97M-V in C-PCM": 0.2}, "energy_without_thermal_terms_by_ωB97M-V_kJ_per_mol": -63.6, "centre": "Si8", "centre's_charge": 1.66, "centre's_neighbours": [{"atoms": "Si8–O10", "group": "O(Si), which leaves", "length_ang": 2.232, "bond_order": 0.25, "charge": -1.02, "hydrogen_bonds_accepted": 2}, {"atoms": "Si8–O7", "group": "O(Si)", "length_ang": 1.672, "bond_order": 0.68, "charge": -1.0, "hydrogen_bonds_accepted": 1, "angle_from_the_leaving_atom": 87}, {"atoms": "Si8–O9", "group": "O(Si)", "length_ang": 1.664, "bond_order": 0.7, "charge": -1.01, "hydrogen_bonds_accepted": 0, "angle_from_the_leaving_atom": 86}, {"atoms": "Si8–F11", "group": "F", "length_ang": 1.66, "bond_order": 0.55, "charge": -0.62, "hydrogen_bonds_accepted": 0, "angle_from_the_leaving_atom": 173}, {"atoms": "Si8–H18", "group": "H", "length_ang": 1.457, "bond_order": 0.86, "charge": -0.18, "angle_from_the_leaving_atom": 77}]}, {"point": "the products' complex", "molecules": "Si₄H₆O₇F⁻ + 2 H₂O", "free_energy_at_25_C_kJ_per_mol": {"ωB97M-V": -57.5, "PBE0-D3(BJ)": -56.6, "r²SCAN-D4": -68.5, "LC-ωPBE-D3(BJ)": -49.1, "ωB97M-V in C-PCM": -62.8}, "energy_without_thermal_terms_by_ωB97M-V_kJ_per_mol": -133.2, "centre": "Si8", "centre's_charge": 1.65, "centre's_neighbours": [{"atoms": "Si8–O10", "group": "OH(Si), which leaves", "length_ang": 4.667, "bond_order": 0, "charge": -0.94, "hydrogen_bonds_accepted": 0}, {"atoms": "Si8–O7", "group": "O(Si)", "length_ang": 1.798, "bond_order": 0.52, "charge": -1.04, "hydrogen_bonds_accepted": 0}, {"atoms": "Si8–O9", "group": "O(Si)", "length_ang": 1.689, "bond_order": 0.65, "charge": -1.01, "hydrogen_bonds_accepted": 0}, {"atoms": "Si8–F11", "group": "F", "length_ang": 1.76, "bond_order": 0.44, "charge": -0.64, "hydrogen_bonds_accepted": 1}, {"atoms": "Si8–O14", "group": "OH", "length_ang": 1.693, "bond_order": 0.68, "charge": -0.88, "hydrogen_bonds_accepted": 1}, {"atoms": "Si8–H18", "group": "H", "length_ang": 1.476, "bond_order": 0.82, "charge": -0.24}]}], "barrier": {"at_25_C_kJ_per_mol": {"ωB97M-V": 38.7, "PBE0-D3(BJ)": 39.8, "r²SCAN-D4": 36.1, "LC-ωPBE-D3(BJ)": 40.6, "ωB97M-V in C-PCM": 42.5}, "range_over_the_methods_kJ_per_mol": 6.4, "that_range_as_percent_of_ωB97M-V's_barrier": 17, "by_ωB97M-V_it_runs": "from the separate reactants to held point 1", "its_parts_by_ωB97M-V_kJ_per_mol": {"energy_in_a_vacuum": -34.8, "the_continuum": 10.5, "zero_point_energy": 7.3, "thermal_enthalpy": -0.3, "minus_T_times_entropy": 56.1}, "the_same_rise_by_the_structures'_B3LYP-D4_kJ_per_mol": 33.7}, "rates": [{"celsius": 25, "barrier_by_ωB97M-V_kJ_per_mol": 38.7, "log10_of_the_rate_per_second_with_1_mol_per_L_of_etchant": {"ωB97M-V": 6.0, "PBE0-D3(BJ)": 5.8, "r²SCAN-D4": 6.5, "LC-ωPBE-D3(BJ)": 5.7, "ωB97M-V in C-PCM": 5.3}, "log10_of_the_dilute_rate_constant_from_the_separate_reactants_by_ωB97M-V_L_per_mol_s": 6.0}, {"celsius": 80, "barrier_by_ωB97M-V_kJ_per_mol": 49.3, "log10_of_the_rate_per_second_with_1_mol_per_L_of_etchant": {"ωB97M-V": 5.6, "PBE0-D3(BJ)": 5.4, "r²SCAN-D4": 6.0, "LC-ωPBE-D3(BJ)": 5.3, "ωB97M-V in C-PCM": 5.0}}], "no_reactants'_complex": "By ωB97M-V at 25 °C, the lowest that was found lies above both the separate reactants and a saddle or held point that leads on from it, so it's left out, and the path starts from the separate reactants.", "net_reaction": {"about": "That bond's reaction with the neutral reagent, between separate molecules in the continuum with no explicit water, each at 1 mol/L but for water, which is pure. Against eight measured equilibria, ωB97M-V's net reactions are 28 kJ/mol (109%) too favourable for the four in which HF replaces a borate's OH, and 6 (47%) off on average for the rest. Against the NBS tables (Wagman et al., J. Phys. Chem. Ref. Data 11, Suppl. 2, 1982), ωB97M-V in SMD hydrates a lone HF 14 kJ/mol (43%) too weakly, and a water 4 kJ/mol (16%) too strongly, which by itself makes the side with HF too high.", "smiles": "F + O1[SiH]2O[SiH]3O[SiH]1O[SiH](O2)O3 >> O[SiH]1O[SiH]2O[SiH](F)O[SiH](O1)O2", "free_energy_at_25_C_kJ_per_mol": {"ωB97M-V": -80.1, "PBE0-D3(BJ)": -82.6, "r²SCAN-D4": -89.8, "LC-ωPBE-D3(BJ)": -77.7, "CCSD(T)": -83.3, "ωB97M-V in C-PCM": -78.9}, "energy_without_thermal_terms_by_ωB97M-V_kJ_per_mol": -110.4}, "other_saddles_or_held_points": {"about": "These are the structures' own B3LYP-D4 energies, with no thermal terms, above the separate reactants. None is on the paths above.", "list": [{"between": ["intermediate 1", "an adduct"], "is_a_saddle": true, "energy_kJ_per_mol": -53.7, "changing_bonds_ang": ["Si–O 2.68"]}, {"between": ["the reactants' complex", "an adduct"], "is_a_saddle": false, "energy_kJ_per_mol": -29.4, "changing_bonds_ang": ["Si–O 3.37"]}, {"between": ["an adduct", "an adduct"], "is_a_saddle": true, "energy_kJ_per_mol": -2.2, "changing_bonds_ang": ["Si–F 2.09", "F–H 1.19", "O–H 1.53", "O–H 1.03", "O–H 1.16"]}, {"between": ["an adduct", "an adduct"], "is_a_saddle": true, "energy_kJ_per_mol": 7.2, "changing_bonds_ang": ["F–H 2.48"]}]}, "starts_in_the_search": 9926, "doubts": ["Some of these results are doubtful; see the notes after them."], "series": ["SiR with three bridges to the cage Si₄O₆, in which what changes is the group R on the centre", "SiH–O at a corner of the cage Si₄O₆, whose other corners bear H with each etchant"], "structures_ang": {"the separate cluster": ["O 0.835 1.598 -0.453", "Si 1.429 0.643 0.768", "O 1.654 -0.845 0.067", "Si 0.364 -1.559 -0.695", "O -0.148 -0.433 -1.802", "Si -0.524 1.090 -1.259", "O -1.654 0.845 -0.068", "Si -1.269 -0.173 1.185", "O 0.147 0.434 1.801", "O -0.835 -1.598 0.452", "H 2.621 1.178 1.409", "H 0.667 -2.859 -1.274", "H -0.961 1.999 -2.308", "H -2.328 -0.318 2.174"], "held point 1": ["O -0.735 -3.076 -0.378", "Si -1.685 -2.630 0.909", "O -0.603 -2.286 2.121", "Si 0.569 -1.149 1.824", "O 1.345 -1.688 0.454", "Si 0.428 -2.014 -0.895", "O -0.386 -0.601 -1.187", "Si -1.291 0.064 0.039", "O -2.327 -1.164 0.477", "O -0.261 0.195 1.331", "F 0.829 2.453 -0.706", "O 2.859 1.068 0.131", "O 0.200 1.620 -3.077", "O -0.534 3.783 1.038", "H -2.680 -3.626 1.276", "H 1.462 -0.919 2.948", "H 1.204 -2.494 -2.028", "H -1.987 1.287 -0.322", "H 2.634 0.132 0.025", "H 2.056 1.567 -0.191", "H 0.448 1.982 -2.180", "H -0.053 0.706 -2.873", "H -0.031 3.256 0.354", "H -1.461 3.535 0.909"], "intermediate 1": ["O -2.046 1.680 1.260", "Si -2.758 0.182 1.410", "O -1.675 -0.705 2.298", "Si -0.152 -0.831 1.633", "O 0.396 0.752 1.570", "Si -0.517 1.764 0.618", "O -0.599 1.061 -0.862", "Si -1.441 -0.402 -1.147", "O -2.773 -0.450 -0.097", "O -0.359 -1.294 0.094", "F -2.361 0.308 -2.397", "O 2.180 0.610 -1.822", "O 3.188 1.180 0.740", "O 1.897 -2.090 -1.232", "H -4.074 0.250 2.035", "H 0.732 -1.666 2.443", "H 0.010 3.123 0.588", "H -1.035 -1.460 -2.087", "H 2.147 -0.370 -1.717", "H 1.261 0.890 -1.653", "H 2.363 1.032 1.234", "H 2.921 1.007 -0.192", "H 1.054 -1.898 -0.751", "H 1.641 -2.671 -1.965"], "saddle 1": ["O -2.108 -0.218 2.084", "Si -2.687 -0.009 0.539", "O -2.182 1.493 0.089", "Si -0.529 1.777 0.146", "O -0.131 1.486 1.750", "Si -0.480 -0.013 2.335", "O 0.248 -1.110 1.340", "Si -0.255 -1.495 -0.208", "O -1.864 -1.105 -0.371", "O 0.172 0.633 -0.731", "F -0.441 -3.128 0.022", "O -0.541 0.569 -3.346", "O 2.834 0.668 -0.990", "O 3.192 -0.926 1.267", "H -4.133 -0.174 0.450", "H -0.248 3.175 -0.192", "H -0.093 -0.185 3.730", "H 0.667 -1.615 -1.329", "H -1.426 0.177 -3.350", "H -0.286 0.597 -2.387", "H 3.044 0.210 -1.818", "H 1.838 0.666 -0.939", "H 3.155 -0.366 0.456", "H 2.254 -1.106 1.453"], "the products' complex": ["O -0.705 1.909 2.081", "Si -1.297 0.422 1.657", "O -2.059 0.664 0.213", "Si -1.603 1.702 -0.994", "O -0.264 2.489 -0.429", "Si 0.488 2.458 1.052", "O 1.669 1.366 1.075", "Si 1.618 -0.430 1.005", "O -0.013 -0.543 1.426", "O -1.319 0.896 -2.369", "F 1.648 -2.186 0.885", "O -0.578 -3.222 -0.318", "O 0.052 -1.352 -2.303", "O 2.016 -0.397 -0.639", "H -2.226 -0.113 2.649", "H -2.665 2.677 -1.259", "H 0.931 3.804 1.418", "H 2.639 -0.521 2.068", "H 0.221 -2.925 0.172", "H -0.329 -2.049 -1.721", "H 0.834 -1.045 -1.784", "H -0.819 0.022 -2.348", "H 2.152 0.508 -0.957", "H -0.389 -4.136 -0.578"]}, "notes_on_the_results": {"doubts": ["The highest point of the climb is held point 1, and no saddle, so the barrier is only a rough one."]}, "run_times": ["search by a learned potential (OrbMol-v2) plus a model of solvation (24 atoms): 750 s on 32 vCPUs (AMD EPYC).", "convergence of saddles, with the descents to their ends, by B3LYP-D4 in C-PCM water, in PySCF, 7 runs (24 atoms): 375 to 1,403 s each on 16 vCPUs (AMD EPYC, Intel Xeon).", "relaxation of the lowest candidates by B3LYP-D4 in C-PCM water, in PySCF, 3 runs (24 atoms): 455 to 496 s each on 16 vCPUs (AMD EPYC, Intel Xeon).", "vibrations by B3LYP-D4 in C-PCM water, in PySCF, 5 runs (24 atoms): 420 to 510 s each on 32 vCPUs (AMD EPYC).", "def2-TZVPD single points in PySCF, in four functionals in SMD water, and in ωB97M-V also in C-PCM and a vacuum, 6 runs (24 atoms): 483 to 736 s each on 8 vCPUs (AMD EPYC, Intel Xeon).", "search by a learned potential (OrbMol-v2) plus a model of solvation, 3 runs (10 to 16 atoms): 17 to 170 s each on 16 vCPUs (AMD EPYC, Intel Xeon).", "relaxation of the lowest candidates by B3LYP-D4 in C-PCM water, in PySCF, 2 runs (14 to 16 atoms): 33 to 161 s each on 8 vCPUs (AMD EPYC).", "vibrations by B3LYP-D4 in C-PCM water, in PySCF, 2 runs (14 to 16 atoms): 195 to 314 s each on 16 vCPUs (AMD EPYC, Intel Xeon).", "relaxation of the lowest candidates by B3LYP-D4 in C-PCM water, in PySCF, 2 runs (2 to 10 atoms): 12 to 149 s each on 4 vCPUs (AMD EPYC, Intel Xeon).", "vibrations by B3LYP-D4 in C-PCM water, in PySCF, 2 runs (2 to 10 atoms): 7 to 75 s each on 4 vCPUs (AMD EPYC, Intel Xeon).", "search by a learned potential (OrbMol-v2) plus a model of solvation (2 atoms): 11 s on 4 vCPUs (AMD EPYC).", "def2-TZVPD single points in PySCF, in four functionals in SMD water, and in ωB97M-V also in C-PCM and a vacuum, 4 runs (2 to 16 atoms): 11 to 359 s each on 4 vCPUs (AMD EPYC, Intel Xeon)."]}